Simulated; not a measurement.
{"formula": "Mg2VO2(BO3)", "space_group": "Pbam", "property": "refractive index and optical absorption", "method": {"name": "r²SCAN+U by independent particles, moved to HSE06's gap, without excitons, local fields, phonons or spin–orbit coupling", "program": "dft", "known_error": "We have no test on magnets, and in our tests on 54 other crystals with direct gaps over 1.2 eV, it missed the refractive index measured below the gap by 3% on average."}, "notes": ["The onsets share the error of HSE06's gap. In our tests on seven magnetic oxides of Ti or V, HSE06's gap was 0.9 to 2.2 eV wider than the measured one.", "Coordinates of k are in the reciprocal axes of the conventional cell.", "The remaining notes are on the crystal's structure and ground state.", "In our tests on oxides, the gap in r²SCAN with a U missed measured ones by 0.5 eV on average, and was about as often too wide as too narrow.", "r²SCAN+U can choose the wrong magnetic order, or give one to a crystal that really has none."], "caution": "Some of these results are doubtful; see the notes after them.", "structure": {"cell": {"a": 9.271, "b": 12.313, "c": 2.992}, "sites": [["Mg", "2a", 0, 0, 0], ["Mg", "2d", 0, 0.5, 0.5], ["Mg", "4g", 0.0022, 0.2814, 0], ["V", "4h", 0.2397, 0.1154, 0.5], ["B", "4h", 0.2253, 0.8606, 0.5], ["O", "4g", 0.1081, 0.1424, 0], ["O", "4g", 0.117, 0.5772, 0], ["O", "4h", 0.1263, 0.3581, 0.5], ["O", "4h", 0.1487, 0.9573, 0.5], ["O", "4h", 0.1486, 0.7638, 0.5]], "relaxed_in": "r²SCAN+U (U = 1 eV on V)", "starting_structure": "a guess, made by putting other elements into another crystal's structure, and relaxing or resizing it with learned potentials"}, "values": {"refractive_index_at_long_wavelengths": 1.81, "electronic_permittivity": 3.29, "refractive_index_at_589_nm": 1.86, "refractive_index_at_589_nm_by_polarisation": {"along a": 1.82, "along b": 1.77, "along c": 1.98}, "birefringence_at_long_wavelengths": 0.146, "birefringence_at_589_nm": 0.212, "abbe_number": 16, "onset_of_direct_absorption_at_1_per_μm_eV": 2.96, "onset_above_band_gap_eV": 0.21, "onset_of_direct_absorption_at_10_per_μm_eV": 2.99, "direct_absorption_at_589_nm_per_μm": 0, "efficiency_of_an_ideal_solar_cell_0.5_μm_thick_by_direct_absorption_percent": 4.4}, "ground_state": {"method": "r²SCAN+U", "program": "dft", "energy_above_hull_meV_per_atom": 0, "magnetic_order": "antiferromagnetic", "kind_of_order_is_decided_in_this_method": false}, "notes_on_the_results": {"notes": ["Every transition is moved up by 1.50 eV, which makes the least direct gap 2.96 eV, as in HSE06. The band gap in HSE06 is 2.76 eV, and without phonons nothing is absorbed between the two.", "The transition across r²SCAN+U's least direct gap, at the zone-boundary point k = (0, 0.5, 0), is forbidden or nearly so: its Kane energy 2|p|²/m is under 0.01 eV. No transition at that point up to 3.0 eV higher has a mean Kane energy of 1 eV. But absorption is strong just above that gap, so the transition across the least direct gap doesn't describe the edge.", "Some polarisation reaches 1 per μm at 2.96 eV, but from 4.06 to 5.12 eV none does, and only at 5.25 eV do they all. By axis, it is first reached at 2.97 eV along a, 5.20 eV along b and 2.96 eV along c. In between, the strongest absorption falls back to 0.01 per μm, at 4.77 eV.", "Up to 10 eV, the mean ε₂, smoothed, has 5 peaks, of which the lowest in energy and the most prominent are 1.0 at 3.1 eV, 0.93 at 7.2 eV, 3.7 at 8.2 eV and 4.3 at 9.2 eV.", "Sunlight (AM1.5G) offers 3.5 mA/cm² above the band gap of 2.76 eV, of which a film 500 nm thick on a mirror, with no reflection at its front, absorbs 2.0 by direct transitions. With only the radiative loss of a perfect absorber with that gap, a film's efficiency would be 4.4%. That is as uncertain as the absorption near the edge.", "The shift exceeds the gap that it corrects, so the strength of the absorption near the edge is uncertain. Where that absorption is strong, the index is uncertain too, even at long wavelengths. In a magnet one shift for all transitions is crude, and those within an ion's own shell, which colour many such crystals, are missing.", "A weaker band lies below the main absorption, and the onset at 1 per μm may be either's.", "The remaining notes are on the crystal's structure and ground state.", "The magnetic order is undecided, since the lowest states are too close to rank with confidence.", "The gap depends on the order: in r²SCAN+U and on the same k-points, another state, with a net moment of 1.0 μB per formula unit, has a gap that is 0.10 eV narrower."]}, "run_times": {"this_property": ["HSE06 single point with band energies (36 atoms, 24 k-points, bands at 5 k-points, spin-polarised): 2.5 min on 16 vCPUs (AMD EPYC).", "r²SCAN+U single point with independent-particle optics, 2 runs (36 atoms, 120 k-points, spin-polarised): 2.0 min (1 k-point for the optics, 64 empty bands) and 22 min (105 empty bands) on 16 vCPUs (AMD EPYC).", "Together these used 7.0 vCPU-hours."]}}